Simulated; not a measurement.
{"formula": "CdC10N2H8I2", "space_group": "Cmmm", "property": "refractive index and optical absorption", "method": {"name": "r²SCAN+rVV10 by independent particles, moved to HSE06's gap, without excitons, local fields, phonons or spin–orbit coupling", "program": "dft", "known_error": "In our tests on 54 crystals with direct gaps over 1.2 eV, it missed the refractive index measured below the gap by 3% on average, while Abbe numbers were about a quarter too high, and absorption near the edge was often only half the measured."}, "notes": ["Local fields would lower the index and the absorption most for light polarised perpendicular to its layers. In our tests on four layered semiconductors, that index less the one within the layers was 0.2 to 0.6 too high, so a large birefringence may be half the real one, and a small one many times too small or of the wrong sign. If p, d or f levels of I form a band edge, spin–orbit coupling mixes them, which can brighten a weak or forbidden transition, though not one that parity forbids, and can shrink the spread between polarisations.", "The onsets share the error of HSE06's gap. In our tests on 150 semiconductors to which it gave 1 to 4 eV, HSE06 missed the measured gap by 0.3 eV on average, and was up to about 1 eV too narrow in ionic ones.", "Coordinates of k are in the reciprocal axes of the conventional cell.", "The remaining notes are on the crystal's structure and ground state.", "The gap in r²SCAN+rVV10 is typically 20 to 30% too narrow, by our tests.", "With spin–orbit coupling a gap in r²SCAN+rVV10 is usually too narrow, so it needn't be nearer the real one than the gap without."], "caution": "Some of these results are doubtful; see the notes after them.", "values": {"refractive_index_at_long_wavelengths": 1.91, "electronic_permittivity": 3.65, "refractive_index_at_589_nm": 1.99, "refractive_index_at_589_nm_by_polarisation": {"along a": 2.1, "along b": 2.07, "along c": 1.78}, "birefringence_at_long_wavelengths": 0.266, "birefringence_at_589_nm": 0.317, "abbe_number": null, "onset_of_direct_absorption_at_1_per_μm_eV": 3.07, "onset_above_band_gap_eV": 0.53, "onset_of_direct_absorption_at_10_per_μm_eV": 4.31, "direct_absorption_at_589_nm_per_μm": 0, "efficiency_of_an_ideal_solar_cell_0.5_μm_thick_by_direct_absorption_percent": 2.8}, "structure": {"cell": {"a": 11.78, "b": 13.044, "c": 4.134}, "sites": [["N", "4g", 0.1993, 0, 0], ["H", "8p", 0.0841, 0.3344, 0], ["H", "8p", 0.2077, 0.1576, 0], ["Cd", "2a", 0, 0, 0], ["C", "4g", 0.4373, 0, 0], ["C", "8p", 0.1249, 0.4087, 0], ["C", "8p", 0.2422, 0.4122, 0], ["I", "4j", 0, 0.1659, 0.5]], "relaxed_in": "r²SCAN+rVV10", "starting_structure": "a measured one from the Crystallography Open Database"}, "ground_state": {"method": "r²SCAN+rVV10", "program": "dft", "energy_above_hull_meV_per_atom": 194, "magnetic_order": "none"}, "notes_on_the_results": {"notes": ["Every transition is moved up by 0.69 eV, which makes the least direct gap 3.07 eV, as in HSE06. The band gap in HSE06 is 2.54 eV, and without phonons nothing is absorbed between the two.", "The transition across r²SCAN+rVV10's least direct gap, at a point near k = (0.3, 0, 0.5), is weak: its Kane energy 2|p|²/m is 0.25 eV, as a mean over polarisations (0.00 along a, 0.76 along b and 0.00 along c). The first transition at that point whose mean Kane energy is 1 eV or more lies 1.35 eV higher.", "Some polarisation reaches 1 per μm at 3.07 eV, and at 3.38 eV all of them do, a spread of 0.30 eV. By axis, it is first reached at 3.35 eV along a, 3.07 eV along b and 3.38 eV along c.", "Up to 10 eV, the mean ε₂, smoothed, has 5 peaks, of which the lowest in energy and the most prominent are 0.49 at 3.2 eV, 6.5 at 4.8 eV, 6.3 at 6.7 eV and 4.3 at 7.8 eV.", "The mean index rises by 0.0670 from 656 to 486 nm, for an Abbe number of 14.7, which doesn't count, since with phonons the crystal would absorb some of that light across its indirect gap.", "Sunlight (AM1.5G) offers 5.7 mA/cm² above the band gap of 2.54 eV, of which a film 500 nm thick on a mirror, with no reflection at its front, absorbs 1.4 by direct transitions. With only the radiative loss of a perfect absorber with that gap, a film's efficiency would be 2.8%. With so indirect a gap a real film also absorbs with a phonon's help, as silicon does, and could be far more efficient.", "Spin–orbit coupling, which is left out, narrows the least direct gap by 0.17 eV, and may move the onsets by as much."]}, "run_times": {"this_property": ["HSE06 single point with band energies (23 atoms, 32 k-points, bands at 2 k-points): 23 s on 16 vCPUs (AMD EPYC).", "r²SCAN+rVV10 single point with independent-particle optics, 2 runs (23 atoms, 64 k-points): 31 s (1 k-point for the optics, 33 empty bands) and 4.7 min (69 empty bands) on 4 vCPUs (AMD EPYC).", "Together these used 27 vCPU-minutes."]}}